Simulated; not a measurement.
{"fragment": "CH2OH", "formula": "CH3O", "covered_by": "CH2CHCH2*, 3 in the cell, or 2.7 a nm²", "face": "Mo(321)", "about": "Part of a network of reactions for the thermal atomic layer deposition of Mo on itself. The slab was cut from the crystal at rev-vdW-DF2's lattice (a = 3.149 Å), and is 8.2 Å thick, with its lowest 45% of atoms held. It has narrow (110) terraces, between close-packed steps. In rev-vdW-DF2's tests of this slab with Cl, CO and an adatom, a finer k-mesh than the energies' moved an energy of adsorption by up to 0.02 eV (0.9%), a wider cell (where the site was the same) by 0.010 eV (0.5%), and more held layers by 0.007 eV (0.4%), where the percentages are of those energies' mean size.", "method": "Plane-wave PAW DFT in our DFT code. rev-vdW-DF2 made the structures and vibrations, from starts that learned potentials proposed, and r²SCAN+rVV10, optB88-vdW and RPBE are single points on those structures. optB88-vdW is close kin to rev-vdW-DF2, so their agreement shows little. RPBE has no dispersion, so it binds large fragments too weakly, to the slab and to each other. A star marks what is adsorbed. Energies are electronic, with no zero-point energy unless they say so. PET-MAD ran with D3 dispersion. The slab is Mo66, with its lowest 30 atoms held, in a cell of 1.11 nm² by 25 Å, with a dipole correction. Its k-mesh is 2×2 shifted for structures and 3×3 for energies, which are extrapolated from a Gaussian smearing of 0.2 eV. Each energy had a search for lower electronic states. rev-vdW-DF2's also tested for a magnet, and the other methods have spin only where it found one. In a bond or a structure the slab's atoms are marked (s) and the layer's (l), and z is from the slab's highest atom under the layer alone. Atoms count as bonded within 1.22 times the sum of their covalent radii plus 0.1 Å, and hollows of different stacking aren't told apart. Wavenumbers are with the slab held still, so by the reduced mass the stretch of a bond to one of its atoms is too low, by up to about half where that atom is much the lighter. The layer is held still too, so the stretch of a heavy atom's bond to one of its light atoms can be several times too low. The layer's copies are spectators, and whatever the equation names is added to them. Every structure has that same count, which stay whole on the slab but are arranged anew, and its energy is taken against the layer alone, as its own search arranged it, which needn't be the lowest way. What is added can squeeze the spectators into the rest of a small cell, which can cost more than on a wide face at this coverage. Only a metal atom that is added, bare or in a complex, may bond to spectators, and not if one of its ligands is their like. Any other bond to one counts as another species, and so as another step. Whether such a layer would form, or last at a process's temperature, isn't tested here.", "the_layer_alone_in_rev-vdW-DF2": {"copies_by_their_bonds": {"C to 1 Mo; C to 2 Mo; C to 3 Mo; H to 1 Mo (×2)": 3}}, "known_errors": ["Against 9 binding energies of H, O and small molecules on Ru, Rh and Ir, derived from measurements, the mean absolute error was 0.33 eV (29% of the mean size) in rev-vdW-DF2, 0.49 (43%) in r²SCAN+rVV10, 0.33 (29%) in optB88-vdW and 0.29 (25%) in RPBE. In rev-vdW-DF2, all of them were too strong. RPBE's error is mostly that of NH₃ and two alkanes, which it binds too weakly or not at all. In rev-vdW-DF2, 7 differences between them of over 0.2 eV (0.61 on average) were 25% off, and 100% had the right sign. So rev-vdW-DF2 missed our pass mark (0.2 eV and 25%, with differences under 50% off and 85% right in sign). Trends between faces are barely tested. No measured case had a halogen, a precursor or a large ligand, or was on Mo or a compound.", "That check is of clean faces. Among spectators only two values were checked, water's binding among O on Ru and CO's barrier to burning among O on Rh (with 0.44 of a layer, against the measured 0.5), and the mean absolute error was 0.18 eV (20% of the mean size) in rev-vdW-DF2, 0.33 (37%) in r²SCAN+rVV10, 0.18 (21%) in optB88-vdW and 0.27 (30%) in RPBE. These are too few for a pass.", "A lower arrangement may exist. A fragment that is no step's reactant has seldom had such a start.", "Of 161 random states and tops on covered faces, a search twice as long from another seed found one lower by over 0.1 eV for 29 (18%), by 1.12 eV at most, and only a higher one for 25. It found one for 1 of the 2 that had none.", "In 14 random cases with no spin in the narrower cells, VASP's r²SCAN+rVV10 gave the saddles' heights over their two ends within 0.008 eV of this program's on average (1.0% of their mean size), and 0.04 eV at worst."], "search": "The learned potential PET-MAD relaxed 68 starts, and then 32 changes to the lowest. Some were set aside, as a spectator broke up (5 starts). Another learned potential relaxed the lowest again. DFT relaxed 5 of the proposed structures.", "reaction": "CH4(g) + H2O(g) → CH2OH* + 1.5 H2(g)", "its_energy_eV": {"covered": {"rev-vdW-DF2": 0.61, "r²SCAN+rVV10": 0.63, "optB88-vdW": 0.61, "RPBE": 1.71, "range": "1.10 eV, 124% of their mean size (0.02 eV without RPBE)", "signs": "agree"}, "clean": {"rev-vdW-DF2": 0.3, "r²SCAN+rVV10": 0.24, "optB88-vdW": 0.29, "RPBE": 0.98}}, "rise_from_the_clean_face_eV": {"rev-vdW-DF2": 0.31, "r²SCAN+rVV10": 0.39, "optB88-vdW": 0.33, "RPBE": 0.73, "range": "0.42 eV, 95% of their mean size (0.08 eV without RPBE)", "signs": "agree"}, "in_rev-vdW-DF2": {"bonded": "C to 2 Mo; O to 1 Mo", "bonded_on_the_clean_face": "C to 2 Mo; O to 1 Mo", "bonds_to_the_slab_Å": {"C1–Mo(s)": [2.25, 2.58], "O4–Mo(s)": [2.16]}, "own_bonds_Å": {"C1–H2": 1.1, "C1–H3": 1.1, "C1–O4": 1.52, "O4–H5": 0.98}, "bader_charge_e": -0.49, "bader_charges_e": {"C1": -0.04, "H2": 0.01, "H3": 0.02, "O4": -1.05, "H5": 0.57}, "work_function_eV": {"the_layer_alone": 3.6, "with_it": 3.51}, "wavenumbers_cm-1": "67 128 158 344 389 441 523 700 1009 1112 1216 1366 2911 2985 3575", "to_the_nearest_spectators_Å": ["H2–H(l) 2.27", "H5–H(l) 2.41", "O4–H(l) 2.94"], "structure_Å": "C1 0.00 0.00 1.89; H2 -0.26 -0.73 2.68; H3 0.98 0.46 2.12; O4 -1.05 1.09 2.06; H5 -0.60 1.96 2.06; Mo(s) -1.60 0.71 0.00; Mo(s) 0.35 -1.09 -0.05; H(l) -2.24 -1.64 2.05; H(l) 0.66 3.86 1.31; H(l) -3.88 1.54 2.70"}, "run_times": ["a search for a fragment's layers with the learned potential PET-MAD (162 atoms): 6,556 s on 16 vCPUs (AMD EPYC).", "anneals by molecular dynamics, and relaxations with a learned potential, and not DFT (90 atoms): 117 s on one shared H100.", "relaxations with a learned potential, and not DFT, 2 runs (90 to 95 atoms): 1 to 3 s each on one shared H100.", "rev-vdW-DF2 relaxation of a slab in our DFT code, 9 runs (90 to 95 atoms): 84 to 585 s each on 16 vCPUs (AMD EPYC, Intel Xeon).", "rev-vdW-DF2 single point on a slab in our DFT code, with a search for lower electronic states, 4 runs (90 to 95 atoms): 73 to 850 s each on 16 vCPUs (AMD EPYC, Intel Xeon).", "a search for a fragment's poses with the learned potential PET-MAD (71 atoms): 143 s on 16 vCPUs (AMD EPYC).", "a search for a fragment's poses among spectators with the learned potential PET-MAD (95 atoms): 455 s on 16 vCPUs (Intel Xeon).", "r²SCAN+rVV10 single point on a slab in our DFT code, with a search for lower electronic states, 2 runs (90 to 95 atoms): 221 to 630 s each on 16 vCPUs (Intel Xeon).", "optB88-vdW single point on a slab in our DFT code, with a search for lower electronic states, 2 runs (90 to 95 atoms): 55 to 95 s each on 16 vCPUs (AMD EPYC, Intel Xeon).", "RPBE single point on a slab in our DFT code, with a search for lower electronic states, 2 runs (90 to 95 atoms): 47 to 50 s each on 16 vCPUs (AMD EPYC).", "rev-vdW-DF2 force constants of an adsorbate by finite differences in our DFT code (95 atoms): 1,444 s on 16 vCPUs (Intel Xeon)."]}